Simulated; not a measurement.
{"formula": "K2NaVOF5", "space_group": "I4mm", "property": "electric field gradients and quadrupole couplings", "method": {"name": "r²SCAN+U (U = 1 eV on V)", "program": "dft", "known_error": "In our tests on 74 crystals, none a known magnet or with a U, 83 quadrupole couplings lay typically 10% from the measured ones, but small ones can be far off, and in four salts with nearly degenerate d orbitals Fe's Mössbauer splittings were mostly 1.6 to 3 times too large."}, "notes": ["The gradients are for atoms at rest. Vzz is the tensor's principal value of largest size. A coupling is the size of eQVzz/h, for the isotope's tabulated quadrupole moment Q (Stone, IAEA, INDC(NDS)-0833, 2021). A site's number counts its element's sites in the structure's order.", "The gradients are those of the magnetic state, whose order, uneven filling of the orbitals or slight distortion can give a site a gradient or an asymmetry that the structure's symmetry forbids. Where it makes a site's atoms differ, the largest is given. An NQR line leaves out the hyperfine field of that order, which would split it.", "The remaining notes are on the crystal's structure and ground state.", "In our tests on five chlorides and bromides, the gap in r²SCAN with a U was up to 1.5 eV too narrow. We have tested no fluoride, whose gap may be several eV too narrow.", "r²SCAN+U can choose the wrong magnetic order, or give one to a crystal that really has none.", "A U can give moments to a compound with one d electron that really has none, as it does the metal SrVO₃, and VO₂, whose ions really pair."], "caution": "The crystal's structure or ground state is in some doubt; see the notes after the results.", "structure": {"cell": {"a": 5.858, "c": 8.193}, "sites": [["K", "4b", 0, 0.5, 0], ["Na", "2a", 0, 0, 0.2477], ["V", "2a", 0, 0, 0.7634], ["O", "2a", 0, 0, 0.9635], ["F", "2a", 0, 0, 0.5171], ["F", "8c", 0.2321, 0.2321, 0.7375]], "relaxed_in": "r²SCAN+U (U = 1 eV on V)", "starting_structure": "a calculated one from the Materials Project"}, "values": {"sites": {"K": {"Vzz_1e21_V_per_m2": 0.3, "asymmetry": 0.22, "isotope": "39K", "quadrupole_coupling_size_MHz": 0.433, "highest_NQR_line_MHz": 0.218}, "Na": {"Vzz_1e21_V_per_m2": -0.155, "asymmetry": 0.0, "Vzz_axis": "along c (along its bonds to F and O)", "isotope": "23Na", "quadrupole_coupling_size_MHz": 0.39, "highest_NQR_line_MHz": 0.195}, "V": {"Vzz_1e21_V_per_m2": 0.88, "asymmetry": 0.0, "isotope": "51V", "quadrupole_coupling_size_MHz": 1.11, "highest_NQR_line_MHz": 0.237}, "O": {"Vzz_1e21_V_per_m2": -2.56, "asymmetry": 0.0, "isotope": "17O", "quadrupole_coupling_size_MHz": 1.59, "highest_NQR_line_MHz": 0.476}, "F1": {"Vzz_1e21_V_per_m2": 3.7, "asymmetry": 0.0}, "F2": {"Vzz_1e21_V_per_m2": 6.8, "asymmetry": 0.06}}}, "ground_state": {"method": "r²SCAN+U", "program": "dft", "energy_above_hull_meV_per_atom": 0, "magnetic_order": "ferromagnetic", "kind_of_order_is_decided_in_this_method": false}, "notes_on_the_results": {"notes": ["The remaining notes are on the crystal's structure and ground state.", "The magnetic order is undecided, since the lowest states are too close to rank with confidence.", "The gap depends on the order: in r²SCAN+U and on the same k-points, another state, with opposed spins and no net moment, has a gap that is 0.10 eV wider.", "The electrons with a U may settle in several states, and this is the lowest that a search found in this cell."]}, "run_times": {"this_property": ["r²SCAN+U single point with electric field gradients (10 atoms, 384 k-points, spin-polarised): 23 s on 4 vCPUs (AMD EPYC)."]}}